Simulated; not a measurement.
{"formula": "Pb2CeMnO6", "space_group": "C2/m", "property": "magnetic ground state among collinear orders", "method": {"name": "r²SCAN+U (U = 1 eV on Ce and 1.7 eV on Mn)", "program": "dft", "known_error": "On oxides and halides with a U in our tests, it told rightly whether a magnet has a net moment or is an antiferromagnet in 158 of 184, missed measured ordered moments by 0.3 μB on average, and gave an order to 10 of 11 that really have none."}, "notes": ["The moments are spins alone, and a site's is that within a sphere whose radius is about 0.4 of its atom's shortest bond.", "The values with spin–orbit coupling rest on a further run, with no atom moved and the spins started along c. All the others leave it out.", "In our tests on oxides, the gap in r²SCAN with a U missed measured ones by 0.5 eV on average, and was about as often too wide as too narrow."], "caution": "Some of these results are doubtful; see the notes after them.", "values": {"magnetic_order": "antiferromagnetic", "kind_of_order_is_decided_in_this_method": true, "net_moment_μB_per_formula_unit": 0.0, "site_moments_μB": {"Mn": [2.62, -2.62]}, "with_spin_orbit": {"sizes_of_spin_moments_μB": {"Mn": 2.62}}, "without_it_on_the_same_k_points": {"sizes_of_spin_moments_μB": {"Mn": 2.62}}, "list_of_orders": [{"order": "the ground state's order (spins opposed in all of the Mn–Mn pairs at 5.65 Å, none at 5.89 Å and all at 5.95 Å)", "energy_meV_per_magnetic_atom": -9.7}, {"order": "spins opposed in all of the Mn–Mn pairs at 5.65 Å, all at 5.89 Å and none at 5.95 Å", "energy_meV_per_magnetic_atom": -9.4}, {"order": "spins opposed in half of the Mn–Mn pairs at 5.65 Å, half at 5.89 Å and none at 5.95 Å", "energy_meV_per_magnetic_atom": -8.5}, {"order": "spins opposed in half of the Mn–Mn pairs at 5.65 Å, half at 5.89 Å and all at 5.95 Å", "energy_meV_per_magnetic_atom": -8.5}, {"order": "parallel spins", "energy_meV_per_magnetic_atom": 0}]}, "structure": {"cell": {"a": 9.741, "b": 5.729, "c": 5.949, "beta": 124.26}, "sites": [["Pb", "4i", 0.2396, 0, 0.7086], ["Ce", "2a", 0, 0, 0], ["Mn", "2d", 0, 0.5, 0.5], ["O", "4i", 0.2689, 0, 0.2145], ["O", "8j", 0.0435, 0.264, 0.3189]], "relaxed_in": "r²SCAN+U (U = 1 eV on Ce and 1.7 eV on Mn)", "starting_structure": "a calculated one from the Alexandria database"}, "ground_state": {"method": "r²SCAN+U", "program": "dft", "energy_above_hull_meV_per_atom": 119}, "notes_on_the_results": {"notes": ["By their coarse meshes of k-points, the list's energies can be several meV off.", "Spins are opposed in all of the Mn–Mn pairs at 5.65 Å and in none at 5.73 Å.", "This is the lowest state found from seven collinear starts. The list's distances and energies, per Mn, are from rougher runs with fewer k-points, on the structure relaxed from parallel spins. With the full k-points, and relaxed only where that promised a gain, this state lies 9.7 meV per Mn below parallel spins. Relaxing this order promised next to no gain, so its structure is the one to which the parallel start relaxed. The list leaves out further states, from −4.8 up."]}}